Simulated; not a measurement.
{"formula": "Na2ZnGeSe4", "space_group": "I-4", "property": "orbital make-up of the electronic states", "method": {"name": "r²SCAN+rVV10, with Löwdin's projections of the states", "program": "our DFT code", "known_error": "In our tests on 61 crystals, our DFT code and VASP agreed within 0.05 eV on a centre and 1 point on a share nine times in ten, but another choice of orbitals often changes a share by 10 to 60% of itself, and typically moves a centre by 0.1 eV, or by 0.3 for an early metal's d and 0.7 for a metal's p."}, "notes": ["Our DFT code projects the states on free atoms' orbitals, made orthogonal by Löwdin's method, and our own script averages over energy, so counts and shares are approximate.", "A shell's centre is the mean energy of the middle 80% of its filled states, over all its element's atoms, and its marks are the means around their 10% and 90% points. Its count includes its share of the bonds, so a formally empty shell has one too.", "In our tests against measurement (in arXiv:1505.05245 and arXiv:2007.11150), r²SCAN put the d states of Zn and Cd 1.6 to 3.2 eV too high.", "Energies are from the valence-band top, and states are counted down to −17 eV. A shell may have gaps between its marks, so its centre is a mean and needn't be a level. Weight in a distant band can pull a mark far out, and the centre too.", "The shares of the highest filled and the lowest empty state are means over any states that are degenerate with them. Those within 0.3 eV can differ, since a flatter band nearby can outweigh that state.", "The rest of the states lies in shells that aren't named, such as most elements' outer s, or in no orbital, as between the atoms. At the lowest empty state it is so large that the named shells are a poor description. Most metals' empty p shells aren't projected on, so their neighbours' counts and shares take in part of that weight.", "These states are calculated without spin–orbit coupling, which would split Se 4p.", "The remaining notes are on the crystal's structure and ground state.", "The gap in r²SCAN+rVV10 is typically 20 to 30% too narrow, by our tests."], "values": {"filled_shells": {"Zn 3d": {"electrons_per_atom": 10.0, "centre_eV": -6.22, "lower_mark_eV": -6.4, "upper_mark_eV": -5.9}, "Ge 4s": {"electrons_per_atom": 1.3, "centre_eV": -9.48, "lower_mark_eV": -13.6, "upper_mark_eV": -6.5}, "Ge 4p": {"electrons_per_atom": 2.2, "centre_eV": null, "lower_mark_eV": null, "upper_mark_eV": -2.2}, "Se 4p": {"electrons_per_atom": 4.9, "centre_eV": -1.9, "lower_mark_eV": -4.8, "upper_mark_eV": -0.5}}, "shares_within_0.3_eV_of_the_valence_band_top_percent": {"Se 4p": 94, "Zn 3d": 3, "Ge 4p": 1, "the rest": 3}, "shares_within_0.3_eV_of_the_conduction_band_bottom_percent": {"Se 4p": 49, "Ge 4s": 26, "Zn 3d": 1, "the rest": 24}, "shares_of_the_highest_filled_state_percent": {"Se 4p": 96, "Zn 3d": 3, "the rest": 2}, "shares_of_the_lowest_empty_state_percent": {"Se 4p": 26, "Ge 4s": 14, "the rest": 60}}, "structure": {"cell": {"a": 6.712, "c": 9.108}, "sites": [["Na", "2a", 0, 0, 0], ["Na", "2c", 0, 0.5, 0.25], ["Zn", "2b", 0, 0, 0.5], ["Ge", "2d", 0, 0.5, 0.75], ["Se", "8g", 0.1896, 0.2647, 0.6177]], "relaxed_in": "r²SCAN+rVV10", "starting_structure": "a calculated one, made by putting other elements into a structure from the Materials Project or the Crystallography Open Database and relaxing it with the learned potential PET-OMat"}, "ground_state": {"method": "r²SCAN+rVV10", "program": "our DFT code", "energy_above_hull_meV_per_atom": 20, "magnetic_order": "none"}, "notes_on_the_results": {"notes": ["Part of Ge 4p lies far down, among the s bands, which pull its lower mark down to −12.4 eV, and can pull its centre too, which comes out at −5.41 eV, so neither is given as a value."]}, "run_times": {"this_property": ["Our DFT code, r²SCAN+rVV10 single point with density of states (8 atoms, 6×6×6 k-mesh, 12×12×12 k-mesh for the density of states): 31 s on 16 vCPUs (Intel Xeon)."]}}